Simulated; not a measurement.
{"formula": "LiInCr4S8", "space_group": "F-43m", "property": "magnetic ordering temperature, exchange couplings and magnons", "method": {"name": "r²SCAN fit to collinear orders' energies, with a classical Monte Carlo", "program": "The DFT code and UppASD 6.0.2", "known_error": "On insulators in our tests, it came within a quarter of the measured ordering temperature for 8 of 17, and was mostly too high."}, "notes": ["The couplings are from the energies of collinear orders, with the relaxed crystal held. 11 runs were made, in cells of up to 28 atoms. The k-meshes have 32 to 64 points.", "The magnons are from linear spin-wave theory without anisotropy.", "The Curie–Weiss temperature is much rougher than an ordering temperature, and can have the wrong sign where couplings compete.", "A coupling's neighbours are the number of such pairs that an atom of its first site has, on average.", "With the same couplings, quantum spins S would have mean-field and Curie–Weiss temperatures (S + 1)/S times as large as these classical ones.", "For Cr, Mn, Fe and Ni, r²SCAN's couplings are about 1.2 to 2.2 times too strong (judging by Alaei et al., arXiv:2504.15764). Classical spins order too low, which partly hides that in the temperature.", "The remaining notes are on the crystal's structure and ground state.", "r²SCAN can choose the wrong magnetic order, or give one to a crystal that really has none."], "caution": "The crystal's structure or ground state is in some doubt; see the notes after the results.", "values": {"curie_temperature_K": 82, "mean_field_temperature_K": 188, "curie_weiss_temperature_K": 188, "model_keeps_the_order": true, "magnon_bandwidth_meV": 53, "spin_wave_stiffness_meV_Å2": 20, "exchange_stiffness_pJ_per_m": 0.36, "mean_spins_with_what_they_induce_μB": {"Cr": 3.0}, "chief_couplings": [{"pair": "Cr–Cr", "distance_Å": 3.47, "neighbours": 3, "J_meV": 12.0}, {"pair": "Cr–Cr", "distance_Å": 3.73, "neighbours": 3, "J_meV": 7.8}, {"pair": "Cr–Cr", "distance_Å": 7.2, "neighbours": 6, "J_meV": -1.3}, {"pair": "Cr–Cr", "distance_Å": 7.2, "neighbours": 6, "J_meV": -0.6}]}, "structure": {"cell": {"a": 10.188}, "sites": [["Li", "4a", 0, 0, 0], ["In", "4c", 0.25, 0.25, 0.25], ["Cr", "16e", 0.6295, 0.6295, 0.6295], ["S", "16e", 0.3892, 0.3892, 0.3892], ["S", "16e", 0.863, 0.863, 0.863]], "relaxed_in": "r²SCAN", "starting_structure": "a calculated one from the Materials Project"}, "ground_state": {"method": "r²SCAN", "program": "dft", "energy_above_hull_meV_per_atom": 0, "magnetic_order": "ferromagnetic"}, "notes_on_the_results": {"notes": ["They are fitted to E = −Σ J e·e over pairs of unit vectors, so a positive J favours parallel spins. There are 5 couplings, out to 7.2 Å, which take in those of longer bonds. Of the couplings, 1 is too small to tell from none, and taken as none. The fit misses the energies by 0.11 meV per spin, where those energies span 40 meV per spin.", "All of one atom's couplings add up to: Cr +48.7 meV.", "In the model this order is stable against every small turn, so no spiral, canting or other order lies lower.", "The remaining notes are on the crystal's structure and ground state.", "The gap depends on the magnetic order: on the k-points of the final runs in r²SCAN, an order with opposed spins at +5.9 meV per Cr has a gap about 0.7 eV wider than the given order's.", "Without a U, the gap in r²SCAN of a compound with moments on an open d shell can be several times too narrow."]}, "run_times": {"this_property": ["r²SCAN single point, 8 runs (spin-polarised): from 20 s to 59 s (both of those: 28 atoms, 36 k-points) on 4 vCPUs, summing to 4.0 min.", "r²SCAN single point, 3 runs (28 atoms, spin-polarised): from 26 s to 35 s (both of those: 32 k-points) on 16 vCPUs (Intel Xeon), summing to 95 s.", "UppASD, classical Heisenberg Monte Carlo temperature scan with the model's ground state and spin waves (4 spins and 36 couplings per cell, supercells of some thousands of spins): 13 s on 16 vCPUs (Intel Xeon).", "Together these used 45 vCPU-minutes."]}}